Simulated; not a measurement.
{"material": "amorphous Hf₅₀Zr₂₉Y₂₁ oxide", "nominal_atomic_percent": {"Hf": 17.27, "O": 65.46, "Y": 7.25, "Zr": 10.02}, "how_its_cells_were_made": "The learned potential PET-MAD-S 1.6 cooled 6 melts of about 100 atoms (starting temperature 4300 to 4400 K) at 95 to 290 K/ps, with its pressure corrected to DFT's, to 45% of their starting temperature, and then to 300 K in a few ps. VASP, in r²SCAN+rVV10 without spin, then relaxed each glass's atoms and volume at 0 K. Springs kept the hot anions from pairing. So fast a quench leaves more disorder than a real glass has, and the composition may really crystallise or unmix.", "cells": 6, "density": {"method": "The volume that VASP's r²SCAN+rVV10 gave after the learned potential's quench.", "known_error": "It was 4% from the measured density (root mean square) in 45 oxide glasses and dense films.", "g_per_cm3": 7.38}, "thermal_conductivity": {"method": "Calculated by the harmonic theory of Allen and Feldman, in r²SCAN+rVV10 without spin, by our plane-wave PAW DFT code. That relaxed each cell's atoms again at its volume, to 0.003 eV/Å, and found its force constants by perturbation theory, at 500 eV and Γ. They were interpolated to 4×4×4 wavevectors, with the long-ranged forces of the Born charges. A mode's diffusivity sums its couplings to the others by the heat flux, and we gave that sum's delta function a Gaussian's standard deviation of 1.1 meV, which is four spacings of the lower half of the modes. The modes have Bose–Einstein statistics, and the structure is frozen at every temperature. Anharmonicity, the long free paths of sound waves, any electrons' heat and a film's interfaces are left out.", "known_error": "It usually reads low, and it failed its check on films. For about 55 bulk oxide glasses at room temperature, it gave a median 0.8 of the measured value, and 0.65 to 1.1 for eight in ten. About a quarter of those were measured as diffusivities, which we multiplied by our own heat capacities. For 19 oxide and nitride films the median was 0.8 too, but that range was 0.5 to 1.6, and it predicted the changes between one laboratory's films no better than assuming none. In–Zn and In–Ga–Zn oxides read 0.45 to 0.75, and no oxide of Hf or Zr could be checked. Other temperatures are nearly unchecked, and the cold values can be much lower still, as Si₃N₄'s was at 100 K.", "numerical_tests": "In tests on three to fourteen oxide cells each, other k-points, a higher cutoff or HSE06 moved the value at 300 K by under 2%. Twice the atoms moved Al₂O₃'s by 2%, and SiO₂'s by −1 ± 8%. VASP's force constants, with our own sum, agreed within 3% in two cells.", "cautions": ["Some of these results are doubtful; see the notes after them."], "at_300_k_w_per_m_k": 0.874, "its_standard_error_over_the_cells": 0.01, "by_cell_at_300_k_w_per_m_k": {"1": 0.881, "2": 0.928, "3": 0.875, "4": 0.861, "5": 0.827, "6": 0.873}, "thermal_diffusivity_at_300_k_mm2_per_s": 0.352, "by_temperature_w_per_m_k": {"100 K": 0.43, "150 K": 0.6, "200 K": 0.724, "250 K": 0.812, "300 K": 0.874, "400 K": 0.95, "500 K": 0.992, "600 K": 1.02}, "notes_on_the_results": {"cautions": ["In cell 4, the Bragg reflections are near or over our limit for a glass, so there may be some crystalline order."]}}, "minimum_thermal_conductivity": {"method": "Cahill and Pohl's formula, for comparison, with the speeds of sound from Voigt's averages of VASP's r²SCAN+rVV10 elastic constants. For those a learned potential proposed how the ions follow a strain.", "known_error": "For about 75 oxides and nitrides, the value at 300 K was a median 1.0 times the measured one, and 0.7 to 1.6 for eight in ten. Such cells' Young's moduli average about a fifth under the measured ones, so the speeds are probably a tenth low.", "longitudinal_and_transverse_speeds_km_per_s": [5.17, 2.69], "at_300_k_w_per_m_k": 0.95, "at_high_temperature_w_per_m_k": 1.1}, "thermodynamics": {"method": "Our harmonic sums over the same r²SCAN+rVV10 modes of our DFT code, at constant volume.", "known_error": "They weren't checked against measurements. They leave out anharmonicity, expansion, the glass transition and the configurational entropy.", "heat_capacity_j_per_g_k": {"100 K": 0.139, "150 K": 0.211, "200 K": 0.267, "250 K": 0.308, "300 K": 0.337, "400 K": 0.374, "500 K": 0.395, "600 K": 0.407}, "vibrational_entropy_at_300_k_j_per_k_and_mole_of_atoms": 20.2, "zero_point_energy_mev_per_atom": 66.0}, "vibrations": {"method": "Our sums over the same harmonic r²SCAN+rVV10 modes and Allen–Feldman diffusivities of our DFT code, with the cells pooled. A participation ratio is 1 where all atoms share a mode's energy equally.", "known_error": "They weren't checked against measurements. In four cells of various glasses, VASP's wavenumbers agreed within about 5 cm⁻¹ (root mean square). So small a cell describes the lowest band poorly, and overstates a localised mode's participation ratio.", "columns": ["per cent of the modes", "their mean diffusivity in mm²/s", "per cent of the conductivity at 300 K", "their mean participation ratio at Γ", "per cent of the infrared intensity at Γ, by the Born charges of every cell"], "by_wavenumber_per_cm": {"0 to 50": [1.5, 0.959, 5.3, 0.16, 0.1], "50 to 100": [7.4, 0.498, 13.5, 0.24, 0.7], "100 to 150": [10.1, 0.414, 15.1, 0.27, 1.7], "150 to 200": [9.0, 0.391, 12.3, 0.35, 3.4], "200 to 250": [8.9, 0.319, 9.5, 0.38, 6.8], "250 to 300": [8.0, 0.295, 7.5, 0.39, 12.2], "300 to 350": [7.5, 0.298, 6.8, 0.37, 16.0], "350 to 400": [7.3, 0.305, 6.3, 0.36, 15.5], "400 to 450": [7.4, 0.311, 6.1, 0.34, 13.2], "450 to 500": [7.2, 0.295, 5.2, 0.33, 10.7], "500 to 550": [6.8, 0.286, 4.3, 0.3, 7.4], "550 to 600": [5.3, 0.277, 3.0, 0.29, 4.7], "600 to 650": [3.8, 0.255, 1.8, 0.27, 2.9], "650 to 700": [3.2, 0.257, 1.4, 0.26, 1.6], "700 to 750": [3.5, 0.241, 1.2, 0.22, 1.3], "750 to 800": [2.2, 0.134, 0.4, 0.12, 1.0], "800 to 850": [0.7, 0.061, 0.0, 0.05, 0.4], "850 to 900": [0.1, 0.034, 0.0, 0.02, 0.2]}}, "dielectric_response": {"method": "Perturbation theory in r²SCAN+rVV10 by our DFT code, on a shifted 2×2×2 mesh, with the ions' part from the harmonic modes at Γ. One soft mode can dominate that part in a cell, so these are medians over every cell.", "known_error": "These weren't themselves checked against measurements. In 356 oxide cells both constants were a median 2% above those of a method in VASP, whose static constant erred by about 25% against measured oxides. That one was 1.6 to 1.8 times too high for five of nine films with much La or Zr, and only 0.4 to 0.6 of the four highest measured constants, those of Nb₂O₅, SrTa₂O₆, LaLuO₃ and a bismuth borate.", "electronic_dielectric_constant": 4.33, "static_dielectric_constant": 20.1, "mean_born_charges_e": {"Hf": 4.96, "O": -2.51, "Y": 3.93, "Zr": 5.04}}, "notes_on_the_results": {"remarks": ["1 of the 6 melts showed Bragg peaks at first, and ended amorphous only when cooled again, faster."]}, "run_times": ["r²SCAN+rVV10 relaxation, perturbation theory with a field and Allen–Feldman sums in our DFT code, 6 runs (96 to 104 atoms): 681 to 902 s each on 16 vCPUs (AMD EPYC)."]}